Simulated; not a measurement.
{"formula": "Rb2K2ZnSb2", "space_group": "R-3m", "property": "orbital make-up of the electronic states", "method": {"name": "r²SCAN+rVV10, with Löwdin's projections of the states", "program": "our DFT code", "known_error": "In our tests on 61 crystals, our DFT code and VASP agreed within 0.05 eV on a centre and 1 point on a share nine times in ten, but another choice of orbitals often changes a share by 10 to 60% of itself, and typically moves a centre by 0.1 eV, or by 0.3 for an early metal's d and 0.7 for a metal's p."}, "notes": ["Our DFT code projects the states on free atoms' orbitals, made orthogonal by Löwdin's method, and our own script averages over energy, so counts and shares are approximate.", "A shell's centre is the mean energy of the middle 80% of its filled states, over all its element's atoms, and its marks are the means around their 10% and 90% points. Its count includes its share of the bonds, so a formally empty shell has one too.", "In our tests against measurement (in arXiv:1505.05245 and arXiv:2007.11150), r²SCAN put the d states of Zn and Cd 1.6 to 3.2 eV too high.", "Energies are from the valence-band top, and states are counted down to −17 eV. A shell may have gaps between its marks, so its centre is a mean and needn't be a level. Weight in a distant band can pull a mark far out, and the centre too.", "The shares of the highest filled and the lowest empty state are means over any states that are degenerate with them. Those within 0.3 eV can differ, since a flatter band nearby can outweigh that state.", "These states are calculated without spin–orbit coupling, which would split Rb 4p and Sb 5p.", "The remaining notes are on the crystal's structure and ground state.", "The gap in r²SCAN+rVV10 is typically 20 to 30% too narrow, by our tests."], "caution": "Some of these results are doubtful; see the notes after them.", "values": {"filled_shells": {"Rb 4p": {"electrons_per_atom": 6.0, "centre_eV": -11.9, "lower_mark_eV": -12.0, "upper_mark_eV": -11.8}, "K 3p": {"electrons_per_atom": 6.0, "centre_eV": -14.5, "lower_mark_eV": -14.6, "upper_mark_eV": -14.5}, "Zn 3d": {"electrons_per_atom": 10.0, "centre_eV": -6.82, "lower_mark_eV": -7.1, "upper_mark_eV": -6.6}, "Sb 5s": {"electrons_per_atom": 1.8, "centre_eV": -7.94, "lower_mark_eV": -8.6, "upper_mark_eV": -5.5}, "Sb 5p": {"electrons_per_atom": 4.7, "centre_eV": -0.74, "lower_mark_eV": -2.4, "upper_mark_eV": -0.1}}, "shares_within_0.3_eV_of_the_valence_band_top_percent": {"Sb 5p": 92, "Zn 3d": 1, "the rest": 7}, "shares_within_0.3_eV_of_the_conduction_band_bottom_percent": {"Sb 5s": 22, "Sb 5p": 10, "Zn 3d": 1, "the rest": 68}, "shares_of_the_highest_filled_state_percent": {"Sb 5p": 95, "Zn 3d": 1, "the rest": 4}, "shares_of_the_lowest_empty_state_percent": {"Sb 5s": 24, "Sb 5p": 5, "Zn 3d": 1, "the rest": 70}}, "structure": {"cell": {"a": 6.101, "c": 28.515}, "sites": [["Rb", "6c", 0, 0, 0.3769], ["K", "6c", 0, 0, 0.2087], ["Zn", "3a", 0, 0, 0], ["Sb", "6c", 0, 0, 0.0866]], "relaxed_in": "r²SCAN+rVV10", "starting_structure": "a calculated one from the Open Quantum Materials Database"}, "ground_state": {"method": "r²SCAN+rVV10", "program": "our DFT code", "energy_above_hull_meV_per_atom": 21, "magnetic_order": "none"}, "notes_on_the_results": {"notes": ["The highest energy at which Rb 4p holds most of the states is −11.79 eV, and the next band begins 3.10 eV above that. The highest energy at which K 3p holds most of the states is −14.44 eV, and the next band begins 2.40 eV above that.", "The rest of the states lies in shells that aren't named, such as most elements' outer s, or in no orbital, as between the atoms. At the conduction-band bottom it is so large that the named shells are a poor description. Most metals' empty p shells aren't projected on, so their neighbours' counts and shares take in part of that weight."]}, "run_times": {"this_property": ["Our DFT code, r²SCAN+rVV10 single point with density of states (7 atoms, 5×5×5 k-mesh, 11×11×11 k-mesh for the density of states): 14 s on 16 vCPUs (AMD EPYC)."]}}